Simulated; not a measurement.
{"what": "The least recoil energy that knocks Ga off a surface, as in sputtering and in the ion step of plasma atomic layer etching", "surface": "bare GaAs(110)", "kick": "It's given to the Ga atom, 25° from the outward normal, towards one azimuth that was drawn at random from those with no atom straight ahead.", "series": "Other records change the material, its ending, the modifier, its coverage, the kicked atoms or the angle.", "method": "Born–Oppenheimer molecular dynamics in plane-wave PAW DFT, with r²SCAN in VASP, a cutoff of 400 eV and no dipole correction. It has a shifted 2×2 mesh, Gaussian smearing of 0.08 eV, whose free energy it follows, and the PAW files As and Ga_d.", "search": "The kicked atoms are given one common velocity, and the rest start still, at 0 K. Velocity Verlet moves them on VASP's forces, with no thermostat and a time step that keeps each move under about 0.1 Å. As bonds stretch, the electrons are solved again from spin-polarised starts, and a lower state is taken. A trial near the threshold then goes back to about where that state became the lower. The energy that it still gains is added to the outward motion of the kicked atoms and their ligands. A trial ends once the leading atom has turned back, or has come clear, with whatever it carries, by 2.5 Å more than the covalent radii's sum and at least 4 Å, or by 0.8 Å less once it's over the whole slab and pulled by under 0.2 eV/Å. One that does neither in 1.6 ps or 700 steps, or that nears the slab's next image, counts as not leaving. One that is clear counts as leaving if it has energy to spare. That is its kinetic energy along the normal, less the binding that remains and the numerical drift of the total energy, of which a hot molecule, or one with atoms that weren't kicked, is charged only its rise's share. The binding comes from the slab and the fragment calculated apart, each neutral and as it stands. Kicks are tried until one that takes it off and one that doesn't lie within 6%. That assumes that a stronger kick never does less, which can fail where the atom runs into others or can take them with it. Where that seemed likely, a weaker kick was tried too.", "limits": "This is one site and one direction, and counts only the first flight. What leaves is taken to be neutral, and the electrons stay in their lowest state that was found. Their total spin is free to change, which a real flight may be too quick for, and would then cost more. There are no vibrations, which would spread the threshold, and no spin–orbit coupling, which would lower it for a heavy open-shell atom. It isn't the ion energy at which sputtering begins, since an ion passes on only part of its energy, and that has to be turned outwards.", "check_against_measurements": "Three thresholds in r²SCAN were checked against electron-beam damage. A threshold's largest part is the energy to free an atom, which was checked by 24 elements' cohesive energies, without zero-point or spin–orbit terms. In r²SCAN those are a mean of 0.36 eV (6%) off, and the differences between elements 0.51 eV (25%), of which 94% have the right sign. The three thresholds meet the marks that were set beforehand, and those differences miss theirs, of 20%. Neither check has a surface of this sort, so it's unchecked.", "slab": "Ga₃₀As₃₀, over 135 Å². The slab was cut from the bulk crystal, with 5 atomic layers and a bare, relaxed back. The lowest 2 are held. Its lattice is r²SCAN+rVV10's, from our DFT code. Its free atoms were relaxed in r²SCAN in VASP, to a largest force of 0.02 eV/Å.", "threshold_in_r²SCAN": {"eV": 6.4, "between_eV": [6.4, 6.752], "found": "where the spare energy vanishes, by interpolation", "the_Ga_leaves_just_above_it_as": "Ga", "ratio_to_the_frozen_removal_energy": 1.11}, "the_kicked_atoms": {"about": "In r²SCAN, before the kick. Bonds are judged by distance, up to 1.25 times the covalent radii's sum, but none is counted between a compound's cations, and only one for an H on a non-metal. Bader's charges scatter by about 0.1 e between like atoms.", "kicked_mass_Da": 69.7, "depth_of_the_Ga_under_the_highest_atom_Å": 0.66, "bonds_to_the_rest_Å": {"Ga–As": [2.42, 2.42, 2.42]}, "in_the_way": "Going straight, a kicked Ga would pass 2.10 Å from As 54. They're 2.42 Å apart at rest, and their covalent radii sum to 2.41. So it probably has to squeeze past, and the threshold may not be a measure of its bonds alone.", "Bader_charges_e": {"the_kicked_Ga": 0.64, "mean_of_the_atoms_that_hold_it": {"As": -0.64}}, "the_slab's_gap_on_these_k_points_eV": 1.73}, "frozen_removal_energy": {"about": "The energy to take the kicked atoms far away with every atom frozen, theirs and the slab's, as single points on the r²SCAN structure. The slab and the free atoms are each neutral, and each the lowest that a few starting spins led to. The other methods start from r²SCAN's electronic states, and only rVV10 has long-range dispersion. Nothing relaxes, so it's more than a desorption energy.", "eV": {"r²SCAN": 5.77, "r²SCAN+rVV10": 5.96, "PBEsol": 5.97, "RPBE": 4.84, "HSE06": 5.75}, "the_methods": "agree that it costs energy", "spread_eV": 1.12, "spread_%_of_r²SCAN's": 19.5, "moments_in_r²SCAN_μB": {"free Ga": 1, "the slab that is left": 1.0}}, "trials_in_r²SCAN": [{"kick_eV": 6.4, "outcome": "Ga comes clear, but would fall back", "after_fs": 219, "steps_calculated": 66, "highest_rise_Å": 4.68, "kinetic_energy_along_the_normal_eV": 0.51, "binding_that_remains_eV": 0.5, "spare_eV": 0.0, "gained_by_changes_of_spin_state_eV": 0.04, "drift_of_the_total_energy_%_of_the_kick": 0.1}, {"kick_eV": 6.752, "outcome": "Ga leaves", "after_fs": 199, "steps_calculated": 66, "highest_rise_Å": 4.72, "kinetic_energy_along_the_normal_eV": 0.79, "binding_that_remains_eV": 0.56, "spare_eV": 0.21, "gained_by_changes_of_spin_state_eV": 0.01, "drift_of_the_total_energy_%_of_the_kick": 0.3}, {"kick_eV": 7.209, "outcome": "Ga leaves", "after_fs": 172, "steps_calculated": 64, "highest_rise_Å": 4.61, "kinetic_energy_along_the_normal_eV": 1.21, "binding_that_remains_eV": 0.69, "spare_eV": 0.52, "gained_by_changes_of_spin_state_eV": 0.01, "drift_of_the_total_energy_%_of_the_kick": 0.0}, {"kick_eV": 9.239, "outcome": "Ga leaves", "after_fs": 129, "steps_calculated": 63, "highest_rise_Å": 4.59, "kinetic_energy_along_the_normal_eV": 2.99, "binding_that_remains_eV": 0.78, "spare_eV": 2.2, "gained_by_changes_of_spin_state_eV": 0.01, "drift_of_the_total_energy_%_of_the_kick": 0.0}], "the_slowest_flight_that_left": {"about": "In r²SCAN, after the kick of 6.752 eV. The rise, the kinetic energy and the pull are along the normal, for the centre of mass of the kicked atoms with any ligands that hung on them, less any that have broken away. Their moment is that within the PAW spheres, which hold only part of it.", "columns": ["fs", "rise_Å", "kinetic_energy_eV", "the_cell's_potential_energy_eV", "pull_back_eV_per_Å", "moment_μB"], "rows": [[13.66, 0.52, 4.88, 0.87, 2.23, 0.0], [27.91, 1.02, 3.75, 2.12, 2.28, 0.0], [44.15, 1.51, 3.07, 2.66, 0.99, 0.14], [61.7, 2.01, 2.71, 3.03, 0.74, 0.04], [80.5, 2.5, 2.28, 3.55, 0.91, 0.03], [104.86, 3.07, 1.76, 4.22, 0.87, 0.02], [128.36, 3.56, 1.36, 4.77, 0.78, 0.02], [154.63, 4.04, 1.03, 5.18, 0.57, 0.07], [188.46, 4.57, 0.83, 5.28, 0.24, 0.14]], "hardest_pull_eV_per_Å": 2.37, "at_a_rise_of_Å": 0.93, "as_Ga_comes_clear": {"angle_from_the_normal_deg": 33, "kinetic_energy_of_its_sideways_motion_eV": 0.33, "kinetic_energy_of_the_slab_eV": 0.41, "largest_move_of_an_atom_of_the_slab_Å": 0.69}}, "least_energy_of_a_particle_that_could_give_the_kick": {"about": "By the kinematics of one elastic head-on collision, from the r²SCAN threshold. They hold only for one direct hit from behind the atom, as by an electron that has crossed a thin foil, and aren't thresholds for a plasma's ions.", "an_ion_eV": {"He": 31.2, "Ne": 9.19, "Ar": 6.91, "Kr": 6.46, "Xe": 7.07}, "an_electron_keV": 174.0}, "tests_of_the_method": {"The frozen removal energy in r²SCAN on a Γ-centred 3×3 mesh": {"eV": 5.75, "difference_eV": -0.01, "difference_%": -0.2}, "The whole search in r²SCAN with half the time step": {"eV": 6.47, "difference_eV": 0.07, "difference_%": 1.1, "between_eV": [6.22, 6.562]}}, "structure": {"about": "In Å, with atoms counted from 0.", "cell": [[11.98, 0.0, 0.0], [0.0, 11.295, 0.0], [0.0, 0.0, 22.5]], "symbols": ["Ga", "Ga", "Ga", "Ga", "Ga", "Ga", "As", "As", "As", "As", "As", "As", "Ga", "Ga", "Ga", "Ga", "Ga", "Ga", "As", "As", "As", "As", "As", "As", "Ga", "Ga", "Ga", "Ga", "Ga", "Ga", "As", "As", "As", "As", "As", "As", "Ga", "Ga", "Ga", "Ga", "Ga", "Ga", "As", "As", "As", "As", "As", "As", "Ga", "Ga", "Ga", "Ga", "Ga", "Ga", "As", "As", "As", "As", "As", "As"], "positions": [[7.987, 0.396, 2.671], [7.987, 6.044, 2.671], [0.0, 0.397, 2.671], [0.0, 6.044, 2.671], [3.993, 0.396, 2.671], [3.993, 6.044, 2.671], [9.984, 1.584, 2.0], [9.984, 7.231, 2.0], [1.997, 1.584, 2.0], [1.997, 7.231, 2.0], [5.99, 1.583, 2.001], [5.99, 7.231, 2.0], [9.984, 2.787, 4.159], [9.984, 8.434, 4.158], [1.996, 2.787, 4.159], [1.997, 8.434, 4.158], [5.99, 2.787, 4.159], [5.99, 8.434, 4.159], [0.0, 4.211, 4.239], [0.0, 9.858, 4.238], [3.993, 4.21, 4.238], [3.994, 9.858, 4.238], [7.987, 4.21, 4.238], [7.987, 9.858, 4.238], [0.0, 5.648, 6.238], [0.0, 11.295, 6.238], [3.993, 5.647, 6.238], [3.993, 11.295, 6.238], [7.987, 5.648, 6.238], [7.987, 11.295, 6.238], [1.997, 7.088, 6.247], [1.997, 1.441, 6.246], [5.99, 7.089, 6.247], [5.99, 1.441, 6.247], [9.984, 7.088, 6.247], [9.984, 1.441, 6.247], [1.997, 8.445, 8.333], [1.997, 2.798, 8.334], [5.99, 8.445, 8.333], [5.99, 2.798, 8.334], [9.984, 8.446, 8.334], [9.984, 2.798, 8.334], [3.993, 9.867, 8.253], [3.993, 4.22, 8.253], [7.987, 9.867, 8.253], [7.987, 4.219, 8.253], [0.0, 9.867, 8.253], [0.0, 4.22, 8.254], [3.994, 0.4, 9.839], [3.994, 6.048, 9.839], [7.987, 0.4, 9.839], [7.987, 6.047, 9.839], [0.0, 0.4, 9.839], [0.0, 6.048, 9.839], [5.99, 1.592, 10.503], [5.99, 7.24, 10.503], [9.983, 1.593, 10.503], [9.984, 7.24, 10.504], [1.997, 1.592, 10.503], [1.997, 7.24, 10.502]], "held_atoms": [0, 1, 2, 3, 4, 5, 6, 7, 8, 9, 10, 11, 12, 13, 14, 15, 16, 17, 18, 19, 20, 21, 22, 23], "kicked_atoms": [48], "direction_of_the_kick": [0.391, -0.16, 0.906], "moves_of_over_0.2_Å_by_the_end_of_the_trial_at_6.752_eV": {"Ga 27": [0.0, -0.15, 0.21], "Ga 36": [0.19, 0.17, 0.08], "Ga 38": [-0.19, 0.18, 0.09], "As 42": [-0.04, 0.43, 0.53], "Ga 48": [1.28, -1.73, 4.72], "Ga 50": [0.24, 0.03, -0.01], "As 54": [0.54, 0.27, 0.16], "As 56": [0.2, 0.08, 0.02], "As 58": [0.32, -0.51, -0.23]}}, "run_times": ["r²SCAN relaxation in VASP (60 atoms): 1,021 s on 32 vCPUs (AMD EPYC).", "single point in VASP (r²SCAN), 10 runs (59 to 60 atoms): 191 to 2,002 s each on 32 vCPUs (AMD EPYC, Intel Xeon).", "single points of a free atom or molecule in VASP, in several spin states (r²SCAN) (1 atoms): 47 s on 16 vCPUs (AMD EPYC).", "a leg of a r²SCAN trajectory in VASP, 24 runs (60 atoms): 1,722 to 7,874 s each on 32 vCPUs (AMD EPYC, Intel Xeon).", "single points in VASP (r²SCAN, r²SCAN+rVV10, PBEsol, RPBE), 2 runs (59 to 60 atoms): 390 to 657 s each on 32 vCPUs (AMD EPYC, Intel Xeon).", "single points of a free atom or molecule in VASP, in several spin states (r²SCAN, r²SCAN+rVV10, PBEsol, RPBE) (1 atoms): 77 s on 16 vCPUs (AMD EPYC).", "r²SCAN single point in VASP, with Bader's charges by critic2 (60 atoms): 197 s on 32 vCPUs (AMD EPYC).", "single points in VASP (r²SCAN, HSE06), 2 runs (59 to 60 atoms): 2,376 to 7,338 s each on 32 vCPUs (AMD EPYC, Intel Xeon).", "single points of a free atom or molecule in VASP, in several spin states (r²SCAN, HSE06) (1 atoms): 73 s on 16 vCPUs (AMD EPYC)."]}